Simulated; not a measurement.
{"step": "cyclo[CCCH(O)CHCHCH]* → CHCHCHCCCHO*", "face": "Ru(10-11)", "about": "Part of a network of reactions for the thermal atomic layer deposition of Ru on itself. The slab was cut from the crystal at rev-vdW-DF2's lattice (a = 2.711, c = 4.276 Å), and is 6.5 Å thick, with its lowest 50% of atoms held. In rev-vdW-DF2 its surface energy is 10% above that of the lowest face that was tried, (0001). In rev-vdW-DF2's tests of this slab with Cl, CO and an adatom, a finer k-mesh than the energies' moved an energy of adsorption by up to 0.02 eV (1.0%), a wider cell (where the site was the same) by 0.008 eV (0.4%), and more held layers by 0.09 eV (4.8%), where the percentages are of those energies' mean size.", "method": "Plane-wave PAW DFT in our DFT code. rev-vdW-DF2 made the structures and vibrations, from starts that learned potentials proposed, and r²SCAN+rVV10, optB88-vdW and RPBE are single points on those structures. optB88-vdW is close kin to rev-vdW-DF2, so their agreement shows little, and RPBE has no dispersion, so it binds large fragments too weakly. A star marks what is adsorbed. Each fragment is alone in its cell on a clean face, where a film that grows is crowded and rough. Energies are electronic, with no zero-point energy unless they say so. The slab is Ru56, with its lowest 28 atoms held, in a cell of 0.93 nm² by 22.5 Å, with a dipole correction. Its k-mesh is 2×2 shifted for structures and 3×3 for energies, which are extrapolated from a Gaussian smearing of 0.2 eV. Each energy had a search for lower electronic states. rev-vdW-DF2's also tested for a magnet, and the other methods have spin only where it found one. Wavenumbers are with the slab held still, so by the reduced mass the stretch of a bond to one of its atoms is too low, by up to about half where that atom is much the lighter. Reactants and products are each at their lowest found, and apart, from runs that aren't among those timed here. Atoms count as bonded within 1.22 times the sum of their covalent radii plus 0.1 Å, and hollows of different stacking aren't told apart.", "search": "The learned potential PET-MAD began 18 scans and 40 guesses with the bonds half made, and refined the lowest, which it also tried at 24 other places. Another learned potential climbed from 32 copies of the lowest tops. DFT tried 2 of the lowest paths, and a lower one may exist. Moves between sites and conformers are taken to be faster than the step. One calculator jumped between all these structures, which is the likely cause of any warning on its trajectory's energy.", "known_errors": ["Against 15 barriers of small molecules on Ru, Rh, Ir and NiAl, derived from measurements (three are those of functionals that match molecular beams, one of them RPBE), the mean absolute error was 0.41 eV (46% of the mean size) in rev-vdW-DF2, 0.50 (55%) in r²SCAN+rVV10, 0.35 (39%) in optB88-vdW and 0.16 (18%) in RPBE. On average rev-vdW-DF2 put the 7 from the gas 0.56 eV (77%) too low, the 5 splittings on the surface 0.29 eV (31%) too low and the 3 recombinations 0.28 eV (22%) too high. In rev-vdW-DF2, 29 differences between them of over 0.2 eV (0.87 on average) were 58% off, and 86% had the right sign. So rev-vdW-DF2 missed our pass mark (0.2 eV and 25%, with differences under 50% off and 85% right in sign). RPBE met it. Trends between faces are barely tested. No measured case had a halogen, a precursor or a large ligand, or was on Mo or a silicide.", "A random 162 steps were searched again on PET-MAD alone, about three times as hard and from another seed. In rev-vdW-DF2 its top was over 0.1 eV lower (about 14% of a typical barrier) in 24, and that much higher in 11. Only 10 of the lower ones were converged saddles that lead to the products, and those were at most 0.5 eV lower.", "As a test of the program alone, VASP made r²SCAN+rVV10 single points on the same structures for 1099 steps of smaller fragments without spin. Its barriers differed from our DFT code's by a mean 0.004 eV (0.6% of their mean size), and by at most 0.03."], "outcome": "The top is a saddle that was converged on DFT's forces, with a negative curvature along its mode. DFT relaxations from its two sides gave the structures before and after it. Those could stop at 0.05 eV/Å, so either may be a shelf and no true minimum.", "top_above_the_reactants_eV": {"rev-vdW-DF2": 0.72, "r²SCAN+rVV10": 0.71, "optB88-vdW": 0.81, "RPBE": 0.78, "range": "0.10 eV, 13% of their mean size (0.10 eV without RPBE)"}, "reaction_energy_eV": {"rev-vdW-DF2": -0.74, "r²SCAN+rVV10": -0.77, "optB88-vdW": -0.67, "RPBE": -0.8, "range": "0.13 eV, 17% of their mean size (0.10 eV without RPBE)", "signs": "agree"}, "rates": {"about": "By transition-state theory, at kT/h over the highest in free energy of the top and the two sides, with no tunnelling, diffusion or count of equivalent paths. Where two fragments meet, a constant is per site, and is to be multiplied by both coverages. The adsorbate's atoms vibrate harmonically on a rigid slab, with imaginary modes and those under 50 cm⁻¹ raised to that, which understates the entropy of what is loosely bound.", "°C": [200, 300, 400], "forward": {"rev-vdW-DF2_zero_point_change_to_the_top_eV": -0.12, "rev-vdW-DF2_prefactor_over_the_top_at_300_°C_per_s": "1.8e+13", "log10_rate_constant_per_s": {"rev-vdW-DF2": [6.8, 8.0, 8.8], "r²SCAN+rVV10": [6.8, 8.0, 8.8], "optB88-vdW": [5.8, 7.2, 8.2], "RPBE": [6.0, 7.4, 8.3], "range": [1.0, 0.8, 0.6], "range_without_RPBE": [1.0, 0.8, 0.6]}}, "backward": {"rev-vdW-DF2_zero_point_change_to_the_top_eV": -0.02, "rev-vdW-DF2_prefactor_over_the_top_at_300_°C_per_s": "3.0e+12", "log10_rate_constant_per_s": {"rev-vdW-DF2": [-2.8, -0.1, 1.8], "r²SCAN+rVV10": [-3.1, -0.4, 1.5], "optB88-vdW": [-3.0, -0.3, 1.6], "RPBE": [-4.2, -1.3, 0.8], "range": [1.4, 1.2, 1.0], "range_without_RPBE": [0.3, 0.3, 0.3]}}}, "in_rev-vdW-DF2": {"apart": {"cyclo[CCCH(O)CHCHCH]*": "O to 2 Ru; C to 2 Ru (×2); C to 1 Ru (×3)", "CHCHCHCCCHO*": "C to 3 Ru; C to 1 Ru (×2); C to 2 Ru (×2); O to 1 Ru"}, "along_the_path": {"before": {"eV_against_the_top_on_the_structures_mesh": -0.33, "parting_C2–C10_Å": 1.56, "bonded": "O to 2 Ru; C to 2 Ru (×3); C to 1 Ru (×2)"}, "top": {"eV_against_the_top_on_the_structures_mesh": 0.0, "parting_C2–C10_Å": 1.88, "bonded": "O to 1 Ru; C to 1 Ru (×3); C to 2 Ru (×2); C to 3 Ru"}, "after": {"eV_against_the_top_on_the_structures_mesh": -0.7, "parting_C2–C10_Å": 2.6, "bonded": "O to 2 Ru; C to 1 Ru (×3); C to 2 Ru; C to 3 Ru (×2)"}}, "at_the_top": {"bonds_to_the_slab_Å": {"O1–Ru(s)": [2.09], "C2–Ru(s)": [2.53], "C4–Ru(s)": [1.99, 2.14], "C5–Ru(s)": [2.15, 2.19], "C6–Ru(s)": [2.19], "C8–Ru(s)": [2.18], "C10–Ru(s)": [2.16, 2.35, 2.38]}, "own_bonds_Å": {"O1–C2": 1.35, "C2–C4": 1.49, "C4–C5": 1.44, "C5–C6": 1.46, "C6–C8": 1.48, "C2–C10": 1.88, "C8–C10": 1.47}, "bader_charge_e": -1.34, "bader_charges_e": {"O1": -1.03, "C2": 0.64, "C4": -0.31, "C5": -0.28, "C6": -0.11, "C8": -0.12, "C10": -0.34}, "work_function_eV": {"clean": 5.2, "with_it": 4.56}, "d_band_centre_of_the_bonded_atoms_when_clean_eV": -1.38, "largest_move_of_a_slab_atom_Å": 0.17, "wavenumbers_cm-1": "439i 135 158 212 288 357 370 388 406 466 476 491 546 608 746 761 800 853 880 942 977 1029 1056 1100 1110 1218 1247 1257 1302 2756 2895 3010 3068", "structure_Å": "O1 0.00 0.00 1.74; C2 0.07 -1.31 2.06; H3 0.13 -1.47 3.15; C4 -0.73 -2.30 1.30; C5 -0.52 -3.73 1.34; C6 0.71 -4.30 1.88; H7 0.70 -5.22 2.46; C8 1.88 -3.40 2.03; H9 2.60 -3.64 2.82; C10 1.75 -2.01 1.59; H11 2.41 -1.26 2.08; Ru(s) 0.52 0.66 -0.17; Ru(s) 0.68 -2.02 -0.29; Ru(s) -2.21 -1.99 0.01; Ru(s) 0.58 -4.74 -0.26; Ru(s) -2.02 -4.71 0.15; Ru(s) 2.88 -3.42 0.09; Ru(s) 2.85 -0.61 0.01"}}, "run_times": ["a search for a fragment's poses with the learned potential PET-MAD (67 atoms): 507 s on 16 vCPUs (AMD EPYC).", "a search for a step's saddles with the learned potential PET-MAD (67 atoms): 1,074 s on 16 vCPUs (Intel Xeon).", "rev-vdW-DF2 search for a saddle and its ends in our DFT code, with the learned potential PET-MAD choosing the steps (67 atoms): 516 s on 16 vCPUs (AMD EPYC).", "rev-vdW-DF2 relaxation of a slab in our DFT code (56 atoms): 27 s on 16 vCPUs (AMD EPYC).", "rev-vdW-DF2 single point on a slab in our DFT code, with a search for lower electronic states, 3 runs (56 to 67 atoms): 19 to 736 s each on 16 vCPUs (AMD EPYC, Intel Xeon).", "r²SCAN+rVV10 single point on a slab in our DFT code, with a search for lower electronic states, 2 runs (56 to 67 atoms): 115 to 134 s each on 16 vCPUs (AMD EPYC).", "optB88-vdW single point on a slab in our DFT code, with a search for lower electronic states, 2 runs (56 to 67 atoms): 37 to 45 s each on 16 vCPUs (AMD EPYC).", "RPBE single point on a slab in our DFT code, with a search for lower electronic states, 2 runs (56 to 67 atoms): 65 to 119 s each on 16 vCPUs (Intel Xeon).", "searches for saddles and their ends with a learned potential, and not DFT (67 atoms): 19 s on one shared H100.", "rev-vdW-DF2 force constants of an adsorbate by finite differences in our DFT code, 2 runs (67 atoms): 326 to 350 s each on 16 vCPUs (AMD EPYC)."]}